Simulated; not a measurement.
{"formula": "Na2Li2CoTeO6", "space_group": "C2", "property": "magnetic ordering temperature, exchange couplings and magnons", "method": {"name": "r²SCAN+U (U = 2.3 eV on Co) fit to collinear orders' energies, with a classical Monte Carlo", "program": "The DFT code and UppASD 6.0.2", "known_error": "On oxides and fluorides with a U it was mostly too low, and came within a quarter of the measured ordering temperature for 7 of 9 in our first test but only 1 of 11 in a second, where it gave 0.1 to 2 times the measured one, and it was far too high for a ferromagnetic iodide."}, "notes": ["These values belong to the calculated collinear order, which may well not be the real one, and another order would have others.", "The couplings are from the energies of collinear orders, with the relaxed crystal held. 10 runs were made, in cells of up to 24 atoms. The k-meshes have 40 to 50 points.", "They are fitted to E = −Σ J e·e over pairs of unit vectors, so a positive J favours parallel spins. There are 5 couplings, out to 7.0 Å, which take in those of longer bonds. They have as many terms as there are energies, so nothing tests the fit.", "The model leaves out anisotropy, which can hold a collinear order against a small gain.", "The Curie–Weiss temperature is much rougher than an ordering temperature, and can have the wrong sign where couplings compete.", "A coupling's neighbours are the number of such pairs that an atom of its first site has, on average.", "With the same couplings, quantum spins S would have mean-field and Curie–Weiss temperatures (S + 1)/S times as large as these classical ones.", "With a U the couplings and magnons may still be too strong. Classical spins order too low, which can hide that in the temperature.", "The values leave out spin–orbit coupling.", "The remaining notes are on the crystal's structure and ground state.", "In our tests on oxides, the gap in r²SCAN with a U missed measured ones by 0.5 eV on average, and was about as often too wide as too narrow.", "r²SCAN+U can choose the wrong magnetic order, or give one to a crystal that really has none."], "caution": "Some of these results are doubtful; see the notes after them.", "values": {"neel_temperature_K": null, "mean_field_temperature_K": null, "curie_weiss_temperature_K": -2.4, "model_keeps_the_order": false, "magnon_bandwidth_meV": null, "mean_spins_with_what_they_induce_μB": {"Co": 3.0}, "chief_couplings": [{"pair": "Co–Co", "distance_Å": 5.31, "neighbours": 2, "spins": "opposed", "J_meV": -0.14}, {"pair": "Co–Co", "distance_Å": 5.31, "neighbours": 4, "spins": "half opposed", "J_meV": -0.07}, {"pair": "Co–Co", "distance_Å": 5.39, "neighbours": 2, "spins": "parallel", "J_meV": 0.0}, {"pair": "Co–Co", "distance_Å": 6.36, "neighbours": 2, "spins": "opposed", "J_meV": -0.01}, {"pair": "Co–Co", "distance_Å": 6.98, "neighbours": 4, "spins": "half opposed", "J_meV": -0.01}]}, "structure": {"cell": {"a": 5.311, "b": 9.178, "c": 5.392, "beta": 107.07}, "sites": [["Na", "2a", 0, 0, 0], ["Na", "2a", 0, 0.3155, 0], ["Li", "2a", 0, 0.642, 0], ["Li", "2b", 0, 0.172, 0.5], ["Co", "2b", 0, 0.837, 0.5], ["Te", "2b", 0, 0.5046, 0.5], ["O", "4c", 0.2029, 0.6569, 0.7219], ["O", "4c", 0.2207, 0.3515, 0.7011], ["O", "4c", 0.2359, 0.5063, 0.2854]], "relaxed_in": "r²SCAN+U (U = 2.3 eV on Co)", "starting_structure": "a calculated one from the Open Quantum Materials Database"}, "ground_state": {"method": "r²SCAN+U", "program": "dft", "energy_above_hull_meV_per_atom": 1, "magnetic_order": "antiferromagnetic", "kind_of_order_is_decided_in_this_method": false}, "notes_on_the_results": {"notes": ["All of one atom's couplings add up to: Co +0.29 meV. In such a sum each counts as positive where it favours this order. In the model, parallel spins lie 0.45 meV per spin above this order, with the structure held.", "Cooled in UppASD, the model ends in a spiral or canted state, 0.03 meV per spin below this order. That gain is 15.1% of the cooled state's energy. In that state the Co–Co pairs at 5.31 Å that are opposed in this order have a mean cosine of −0.56, and the Co–Co pairs at 5.31 Å that are parallel in this order have a mean cosine of −0.22.", "In a classical Monte Carlo (UppASD) the cooled state orders at 0.61 K, against 1.3 K in mean field. Since that state isn't the collinear order that was calculated, neither of its temperatures is given as a value.", "The remaining notes are on the crystal's structure and ground state.", "The magnetic order is undecided, since the lowest states are too close to rank with confidence.", "The gap depends on the order: in r²SCAN+U and on the same k-points, another state, with a net moment of 3.0 μB per formula unit, has a gap that is 0.11 eV narrower."]}, "run_times": {"this_property": ["r²SCAN+U single point, 6 runs (24 atoms, spin-polarised): from 10 s (50 k-points) to 28 s (48 k-points) on 16 vCPUs, summing to 1.9 min.", "r²SCAN+U single point, 4 runs (24 atoms, 40 k-points, spin-polarised): 35 to 48 s each on 4 vCPUs (Intel Xeon), summing to 2.7 min.", "UppASD, classical Heisenberg Monte Carlo temperature scan with the model's ground state (2 spins and 14 couplings per cell, supercells of some thousands of spins): 24 s on 16 vCPUs (Intel Xeon).", "Together these used 47 vCPU-minutes."]}}